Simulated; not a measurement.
{"material": "amorphous Sc₀.₆Ti₀.₄O₁.₇ on 4H-SiC", "family": "amorphous insulators on GaN and silicon carbide", "design": {"channel": "4H-SiC", "host": "Sc", "guest": "Ti", "share": 0.4, "nitrogen": 0}, "what": "one cell of amorphous Sc₀.₆Ti₀.₄O₁.₇", "formula": "Sc24Ti16O68", "method": "Quenched from the melt with the learned potential PET-MAD, which also gave the vibrations, and relaxed with its cell in r²SCAN (our DFT code). The gap with vibrations is from one snapshot, so its difference from the gap at rest is noisy. A gap is at Γ. It passes over one filled level for every 20 anions, and up to as many empty ones that are spread over fewer than ten atoms. The optical permittivity is from r²SCAN in VASP.", "check_against_measurements": {"summary": "Barriers for holes were compared with 18 photoemission values from three groups, mostly of simple oxides on GaN. A change of insulator within one group's values was 0.63 eV off, against 1.03 eV for predicting no change, but among the metal oxides alone it was hardly better than predicting no change. Barriers for electrons failed the same check (1.6 eV off, no better than no change), and oxynitrides, the interface's own dipole and the other properties are unchecked.", "properties": {"barrier for holes": {"bar": "missed, with an error in a change of 0.63 eV, where 0.5 was allowed and predicting no change gives 1.03", "least_change_taken_as_resolved": "0.65 eV"}}, "failed": {"barrier for electrons": "an error in a change of 1.63 eV, against a bar of 0.50 and 1.60 for predicting no change"}}, "known_limit": "Against 12 measured cases on GaN and SiC, ten of this method's conduction edges were within about 0.8 eV, as often high as low. MgO's was about 3 eV too low, and that of an oxide of Al and Ti 1.5 eV too high. So a change in the barrier for electrons between insulators was no better than predicting none.", "caveats": ["By our own rule, a cell is partly crystallised if its cations' strongest Bragg peak is over half a perfect crystal's. Glassy ones have 0.15 to 0.4 of it, and some lie between.", "The hybrid's gaps of these glasses can miss those of real films by about 2 eV either way. Silica's is 9.9 eV against a measured 8.9 (Afanas'ev and Stesmans, 2000), and MgO's barriers on GaN are 2.3 eV for holes and 0.1 for electrons, against a measured 1.2 and 2.8 (Supardan and colleagues, 2019)."], "quench_ps": 14.1, "partly_crystallised": false, "density_g_cm3": 3.611, "optical_permittivity_zz": 4.497, "gap_ev": {"r2scan": 3.47, "hse06": 4.664, "dielectric_dependent_pbe0": 5.169, "dielectric_dependent_pbe0_with_vibrations": 5.056}, "cations": {"Sc": {"anions_around": 6.083, "median_bond_angstrom": 2.127}, "Ti": {"anions_around": 5.625, "median_bond_angstrom": 1.925}}, "largest_force_left_ev_angstrom": 0.041, "structure_from_learned_potential": {"lattice_angstrom": [[11.066, 0.0, 0.0], [0.0, 11.066, 0.0], [0.0, 0.0, 11.066]], "sites_fractional": [["Sc", 0.2421, 0.0356, 0.06], ["O", 0.8144, 0.8173, 0.7456], ["O", 0.2756, 0.3485, 0.4933], ["Sc", 0.9481, 0.7123, 0.8023], ["Ti", 0.3472, 0.1341, 0.8061], ["O", 0.0831, 0.3529, 0.9938], ["O", 0.0139, 0.315, 0.7205], ["Ti", 0.1706, 0.4583, 0.4012], ["O", 0.2216, 0.5144, 0.6995], ["O", 0.3409, 0.9267, 0.1683], ["O", 0.0651, 0.5775, 0.8632], ["O", 0.1638, 0.3583, 0.2778], ["O", 0.0643, 0.5904, 0.3446], ["O", 0.1774, 0.0751, 0.8847], ["Ti", 0.9413, 0.0103, 0.5561], ["Sc", 0.1629, 0.9218, 0.7972], ["Ti", 0.3367, 0.7593, 0.3724], ["O", 0.0387, 0.9206, 0.4407], ["Sc", 0.4217, 0.835, 0.7891], ["Sc", 0.3104, 0.2297, 0.3424], ["O", 0.0115, 0.8628, 0.9031], ["Sc", 0.2468, 0.5964, 0.9059], ["Sc", 0.9653, 0.5074, 0.0041], ["Ti", 0.4979, 0.2195, 0.0183], ["O", 0.6751, 0.7476, 0.5556], ["O", 0.0118, 0.6609, 0.1278], ["O", 0.5956, 0.8592, 0.7823], ["Ti", 0.8964, 0.5797, 0.2686], ["O", 0.7802, 0.0466, 0.696], ["O", 0.9004, 0.4505, 0.1689], ["O", 0.6675, 0.5223, 0.5734], ["O", 0.4411, 0.205, 0.658], ["Sc", 0.8207, 0.6363, 0.5466], ["Sc", 0.4231, 0.4915, 0.2284], ["O", 0.2175, 0.136, 0.2107], ["Ti", 0.3851, 0.8112, 0.0636], ["O", 0.8642, 0.5476, 0.7139], ["O", 0.0944, 0.9409, 0.1304], ["O", 0.2249, 0.7082, 0.505], ["Ti", 0.8063, 0.9018, 0.3276], ["Sc", 0.6976, 0.7692, 0.9062], ["O", 0.3492, 0.9244, 0.936], ["Sc", 0.357, 0.3771, 0.6685], ["Sc", 0.0694, 0.2297, 0.864], ["Ti", 0.5038, 0.5259, 0.9364], ["Ti", 0.5446, 0.626, 0.5258], ["O", 0.5059, 0.1434, 0.8711], ["Sc", 0.1903, 0.6417, 0.1872], ["O", 0.3298, 0.9146, 0.42], ["O", 0.7617, 0.9413, 0.9502], ["Ti", 0.9952, 0.827, 0.0735], ["Sc", 0.1833, 0.9819, 0.3223], ["Sc", 0.6835, 0.9635, 0.1138], ["O", 0.2716, 0.505, 0.0828], ["Sc", 0.1175, 0.2475, 0.5704], ["O", 0.5731, 0.815, 0.0643], ["O", 0.2349, 0.2475, 0.7406], ["O", 0.6885, 0.3238, 0.7386], ["O", 0.6336, 0.5774, 0.8471], ["O", 0.3261, 0.9919, 0.7102], ["O", 0.6679, 0.2431, 0.4822], ["O", 0.3988, 0.318, 0.1947], ["O", 0.8912, 0.7408, 0.3792], ["O", 0.5764, 0.362, 0.9911], ["O", 0.2241, 0.7361, 0.0319], ["O", 0.5473, 0.5516, 0.104], ["O", 0.8637, 0.8711, 0.1597], ["O", 0.9273, 0.1217, 0.8953], ["O", 0.5688, 0.003, 0.5872], ["O", 0.8405, 0.5106, 0.4118], ["Ti", 0.2995, 0.6505, 0.6362], ["O", 0.4959, 0.7381, 0.4025], ["O", 0.4603, 0.1397, 0.3843], ["Ti", 0.8724, 0.9905, 0.8318], ["Ti", 0.6833, 0.8955, 0.6391], ["O", 0.4427, 0.7383, 0.6346], ["O", 0.5539, 0.5308, 0.3647], ["O", 0.173, 0.7897, 0.3018], ["O", 0.8003, 0.9392, 0.4945], ["O", 0.8521, 0.6783, 0.9469], ["O", 0.8133, 0.4255, 0.9454], ["O", 0.3263, 0.2035, 0.9908], ["O", 0.5771, 0.1165, 0.1219], ["O", 0.0577, 0.4169, 0.5177], ["O", 0.7648, 0.0545, 0.2714], ["O", 0.0029, 0.6859, 0.5904], ["Sc", 0.6339, 0.1772, 0.6464], ["Sc", 0.688, 0.4128, 0.4219], ["O", 0.4195, 0.5279, 0.5845], ["O", 0.3863, 0.4528, 0.8518], ["O", 0.6714, 0.3363, 0.2513], ["O", 0.6618, 0.8553, 0.2828], ["Sc", 0.2258, 0.3259, 0.1042], ["O", 0.0197, 0.9743, 0.6996], ["Sc", 0.5856, 0.6991, 0.2327], ["Sc", 0.0391, 0.4852, 0.6846], ["Ti", 0.7458, 0.457, 0.7976], ["Sc", 0.7124, 0.4428, 0.1142], ["O", 0.7466, 0.6153, 0.2041], ["O", 0.4248, 0.6806, 0.9197], ["O", 0.391, 0.7011, 0.2042], ["O", 0.2936, 0.5624, 0.3402], ["Sc", 0.3952, 0.0498, 0.5296], ["O", 0.2221, 0.1173, 0.465], ["O", 0.9707, 0.1563, 0.5138], ["Ti", 0.0538, 0.7442, 0.4375], ["Sc", 0.6262, 0.1701, 0.3117], ["O", 0.2429, 0.749, 0.7679]]}, "structure_after_r2scan": {"lattice_angstrom": [[11.178, 0.174, 0.138], [0.174, 11.146, -0.01], [0.138, -0.01, 10.828]], "sites_fractional": [["Sc", 0.255, 0.0417, 0.0613], ["O", 0.8146, 0.8159, 0.7451], ["O", 0.2781, 0.3486, 0.4904], ["Sc", 0.9512, 0.7135, 0.802], ["Ti", 0.3466, 0.1416, 0.8001], ["O", 0.085, 0.3536, 0.9942], ["O", 0.0109, 0.3136, 0.7256], ["Ti", 0.171, 0.4579, 0.4038], ["O", 0.2186, 0.5171, 0.688], ["O", 0.3437, 0.9231, 0.1763], ["O", 0.0673, 0.577, 0.8614], ["O", 0.1656, 0.3651, 0.2738], ["O", 0.0649, 0.5906, 0.3502], ["O", 0.177, 0.0795, 0.8899], ["Ti", 0.936, 0.0116, 0.5628], ["Sc", 0.1629, 0.9251, 0.8043], ["Ti", 0.3313, 0.7643, 0.3641], ["O", 0.0376, 0.9203, 0.4456], ["Sc", 0.4212, 0.8345, 0.7871], ["Sc", 0.3149, 0.2304, 0.3398], ["O", 0.0121, 0.8594, 0.9118], ["Sc", 0.2443, 0.5995, 0.9057], ["Sc", 0.9624, 0.5084, 0.0016], ["Ti", 0.4999, 0.2243, 0.0112], ["O", 0.6726, 0.7523, 0.5506], ["O", 0.013, 0.6461, 0.1283], ["O", 0.5933, 0.8542, 0.7831], ["Ti", 0.8971, 0.5778, 0.2653], ["O", 0.7788, 0.0447, 0.7028], ["O", 0.8981, 0.4455, 0.1693], ["O", 0.6662, 0.5287, 0.5766], ["O", 0.4371, 0.2076, 0.6531], ["Sc", 0.8193, 0.6371, 0.5474], ["Sc", 0.4289, 0.4905, 0.2317], ["O", 0.2242, 0.1429, 0.2114], ["Ti", 0.3858, 0.8077, 0.066], ["O", 0.8643, 0.5443, 0.711], ["O", 0.1093, 0.9592, 0.132], ["O", 0.2234, 0.7168, 0.5034], ["Ti", 0.8122, 0.8984, 0.3218], ["Sc", 0.7002, 0.7649, 0.9046], ["O", 0.3416, 0.9177, 0.9376], ["Sc", 0.3545, 0.3815, 0.6623], ["Sc", 0.0598, 0.2265, 0.8715], ["Ti", 0.5013, 0.5259, 0.934], ["Ti", 0.5434, 0.6306, 0.5237], ["O", 0.5111, 0.1464, 0.8601], ["Sc", 0.1871, 0.6303, 0.1919], ["O", 0.321, 0.916, 0.4223], ["O", 0.7607, 0.932, 0.9603], ["Ti", 0.0356, 0.8273, 0.0831], ["Sc", 0.1794, 0.9882, 0.3246], ["Sc", 0.6663, 0.964, 0.1162], ["O", 0.2754, 0.5063, 0.0757], ["Sc", 0.1162, 0.2443, 0.5715], ["O", 0.5639, 0.813, 0.0627], ["O", 0.2324, 0.2514, 0.7391], ["O", 0.6886, 0.3257, 0.7343], ["O", 0.6307, 0.578, 0.8463], ["O", 0.3274, 0.9948, 0.7111], ["O", 0.6623, 0.2435, 0.4854], ["O", 0.4022, 0.3199, 0.1897], ["O", 0.8897, 0.7381, 0.3874], ["O", 0.5757, 0.3642, 0.9847], ["O", 0.2066, 0.7415, 0.0395], ["O", 0.5505, 0.5511, 0.1033], ["O", 0.9029, 0.8638, 0.1774], ["O", 0.9196, 0.1192, 0.906], ["O", 0.5691, 0.0044, 0.5897], ["O", 0.8414, 0.5089, 0.4132], ["Ti", 0.2972, 0.6527, 0.6328], ["O", 0.4896, 0.7424, 0.3964], ["O", 0.4621, 0.1362, 0.3808], ["Ti", 0.8709, 0.9894, 0.8409], ["Ti", 0.6848, 0.8956, 0.6385], ["O", 0.4399, 0.7376, 0.6329], ["O", 0.5583, 0.534, 0.3641], ["O", 0.1665, 0.7895, 0.2951], ["O", 0.8015, 0.9426, 0.4932], ["O", 0.8474, 0.6643, 0.9391], ["O", 0.8146, 0.4208, 0.9421], ["O", 0.3317, 0.2066, 0.9833], ["O", 0.5703, 0.1199, 0.119], ["O", 0.0571, 0.4102, 0.5182], ["O", 0.7565, 0.0483, 0.2616], ["O", 0.0029, 0.6843, 0.5957], ["Sc", 0.6277, 0.1764, 0.6564], ["Sc", 0.6913, 0.4126, 0.4267], ["O", 0.4205, 0.5306, 0.5799], ["O", 0.386, 0.4584, 0.8438], ["O", 0.671, 0.3374, 0.2526], ["O", 0.674, 0.8452, 0.2697], ["Sc", 0.2292, 0.3304, 0.0991], ["O", 0.0164, 0.9744, 0.7085], ["Sc", 0.5864, 0.6965, 0.2296], ["Sc", 0.0379, 0.4823, 0.6873], ["Ti", 0.7455, 0.4564, 0.7948], ["Sc", 0.7149, 0.4419, 0.1125], ["O", 0.7476, 0.6124, 0.2014], ["O", 0.4169, 0.6806, 0.9232], ["O", 0.387, 0.6938, 0.1992], ["O", 0.2935, 0.5601, 0.3421], ["Sc", 0.3971, 0.0459, 0.5269], ["O", 0.2238, 0.1201, 0.4649], ["O", 0.972, 0.1537, 0.518], ["Ti", 0.0503, 0.7448, 0.4401], ["Sc", 0.6272, 0.1735, 0.3137], ["O", 0.2408, 0.7508, 0.7689]]}, "run_times": ["r²SCAN and HSE06 on the channel's crystal in our DFT code (8 atoms): 8 s on 16 vCPUs (Intel Xeon).", "melt, quench and vibrations of the glass with PET-MAD, 6 runs (108 atoms): 1,281 to 2,616 s each on 4 vCPUs (AMD EPYC, Intel Xeon).", "r²SCAN relaxation of the glass in our DFT code, 6 runs (108 atoms): 129 to 663 s each on 16 vCPUs (AMD EPYC, Intel Xeon).", "levels of the glass in our DFT code, once with HSE06 and twice with dielectric-dependent PBE0, 6 runs (108 atoms): 391 to 522 s each on 16 vCPUs (AMD EPYC, Intel Xeon).", "melt and quench of the insulator on the channel with PET-MAD, 10 runs (280 atoms): 583 to 1,623 s each on 16 vCPUs (AMD EPYC, Intel Xeon).", "r²SCAN relaxation of the stack in our DFT code, 10 runs (376 atoms): 268 to 751 s each on 16 vCPUs (AMD EPYC, Intel Xeon)."]}